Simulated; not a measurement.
{"formula": "KY2Ti2O5S2", "space_group": "P4/mmm", "property": "plasma frequency and Fermi velocity", "method": {"name": "r²SCAN", "program": "The DFT code and BoltzTraP2 26.3.1", "known_error": "In our tests on 28 metals, its plasma frequencies missed the measured ones by 13% in the median and were mostly too high, most of all in the magnets Fe and FeSn, at 1.7 and 2.6 times the measured."}, "notes": ["BoltzTraP2 interpolated the bands from 637 irreducible k-points. The sums over the Fermi surface are at 300 K, without spin–orbit coupling. The plasma frequency is Drude's, unscreened. All electrons are taken to have one mean free path λ, which isn't calculated. Correlations that make electrons heavier are left out.", "These are the figures of the magnetic order that is given, and can change much with that order.", "The remaining notes are on the crystal's structure and ground state.", "Without a U, r²SCAN can turn an insulating oxide or halide with moments into a metal.", "r²SCAN can give a metal moments that are too large, or that the real one lacks, and can choose the wrong order."], "caution": "Some of these results are doubtful; see the notes after them.", "values": {"plasma_frequency_eV": 1.36, "rms_fermi_velocity_1e5_m_per_s": 2.47, "resistivity_times_mean_free_path_1e-16_ohm_m2": 66.8, "lowest_plasma_frequency_eV": 0.02, "highest_plasma_frequency_eV": 1.67, "resistivity_times_mean_free_path_along_best_axis_1e-16_ohm_m2": 44.5, "resistivity_times_mean_free_path_along_worst_axis_1e-16_ohm_m2": null, "spin_polarisation_of_current_percent": 100}, "structure": {"cell": {"a": 3.704, "c": 14.878}, "sites": [["K", "1a", 0, 0, 0], ["Y", "2g", 0, 0, 0.242], ["Ti", "2h", 0.5, 0.5, 0.3787], ["O", "1d", 0.5, 0.5, 0.5], ["O", "4i", 0, 0.5, 0.3329], ["S", "2h", 0.5, 0.5, 0.1497]], "relaxed_in": "r²SCAN", "starting_structure": "a measured one from the Crystallography Open Database"}, "ground_state": {"method": "r²SCAN", "program": "dft", "energy_above_hull_meV_per_atom": 47, "magnetic_order": "ferromagnetic", "kind_of_order_is_decided_in_this_method": false}, "notes_on_the_results": {"notes": ["The plasma frequency is 1.67 eV in the ab plane and 0.02 along c, with a root mean square of 1.36.", "The resistivity times λ is 44.5 × 10⁻¹⁶ Ω m² in the ab plane and over 100000 along c, with a harmonic mean of 66.8. A product of over 999 isn't given as a value, since it is only rough, and the k-mesh's noise can make it far too low.", "The mean plasma frequency is 1.36 eV for the majority spin and 0.00 eV for the minority spin, which add in squares. In these sums the two spins have 0.20 and 0.00 states per eV and atom. With one relaxation time, the current's spin polarisation is 100%, in favour of the majority spin.", "A plasma frequency under 0.2 eV may be mostly the k-mesh's noise.", "The remaining notes are on the crystal's structure and ground state.", "The magnetic order is undecided, since the lowest states are too close to rank with confidence.", "The Ti ions lie on a symmetry axis and, by a rough count from the net moment, may have their d level partly filled, and no run started from a Jahn–Teller distortion that alternates from ion to ion. So r²SCAN could have missed a gap that needs such a distortion, or an order of the orbitals or charges.", "The ground state's Fermi level lies about 0.5 eV above a gap of about 2.2 eV, with 1 electron between them for every 12 atoms."]}, "run_times": {"this_property": ["r²SCAN single point with band energies, 7 runs (12 atoms, 484 k-points, spin-polarised): from 10 s (bands at 56 k-points) to 38 s (bands at 320 k-points) on 16 vCPUs (AMD EPYC), summing to 3.1 min.", "BoltzTraP2, band interpolation and Boltzmann transport, 4 runs (12 atoms, 5 bands): from 2 s (56 irreducible k-points) to 4 s (637 irreducible k-points) on 4 vCPUs (Intel Xeon), summing to 11 s.", "Together these used 50 vCPU-minutes."]}}